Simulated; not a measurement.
{"formula": "Li3Sr2US6", "space_group": "C2/m", "property": "magnetic ground state among collinear orders", "method": {"name": "r²SCAN", "program": "dft", "known_error": "On compounds of Ce, Yb and the actinides in our tests, it told rightly whether a magnet has a net moment or is an antiferromagnet in 29 of 41, and gave moments to 30 of 43 that have no magnetic order. Its competing phases and elements may have used any of our builds. Put on one zero, their energies agreed within 0.13 meV per atom in nine of ten, but about one magnetic run in fifty ended in another state."}, "notes": ["The moments are spins alone, and a site's is that within a sphere whose radius is about 0.4 of its atom's shortest bond.", "A label such as S1 counts that element's sites, in the structure's order.", "The values with spin–orbit coupling rest on a further run, with no atom moved and the spins started along c. All the others leave it out. A small change in an actinide's spin doesn't show that the coupling matters little.", "A partly filled 5f shell has several states in r²SCAN, and a calculation can end in one that is up to 0.1 eV per atom above the lowest, with another gap and another ranking of the magnetic orders.", "The moments on uranium are the spins alone, without the orbital moment, which opposes the spin and is usually as large or larger. The real moments on uranium, and their order, may be quite different, or they may vanish.", "r²SCAN puts the filled 5f levels of uranium too high and the empty ones too low, so the real gap may be much wider than r²SCAN's.", "With spin–orbit coupling a gap in r²SCAN is usually too narrow, so it needn't be nearer the real one than the gap without."], "caution": "Some of these results are doubtful; see the notes after them.", "values": {"magnetic_order": "antiferromagnetic", "kind_of_order_is_decided_in_this_method": true, "net_moment_μB_per_formula_unit": 0.0, "site_moments_μB": {"U": [1.21, -1.21], "S1": [0.04, -0.04], "S2": [0.04, -0.04]}, "with_spin_orbit": {"sizes_of_spin_moments_μB": {"U": 1.1}}, "without_it_on_the_same_k_points": {"sizes_of_spin_moments_μB": {"U": 1.21}}, "list_of_orders": [{"order": "the ground state's order (spins opposed in all of the U–U pairs at 6.52 Å, none at 7.02 Å and none at 7.26 Å)", "energy_meV_per_magnetic_atom": -1.5}, {"order": "spins opposed in none of the U–U pairs at 6.52 Å, all at 7.02 Å and half at 7.26 Å", "energy_meV_per_magnetic_atom": -0.7}, {"order": "spins opposed in none of the U–U pairs at 6.52 Å, none at 7.02 Å and all at 7.26 Å", "energy_meV_per_magnetic_atom": -0.7}, {"order": "spins opposed in all of the U–U pairs at 6.52 Å, none at 7.02 Å and all at 7.26 Å", "energy_meV_per_magnetic_atom": -0.6}, {"order": "parallel spins", "energy_meV_per_magnetic_atom": 0}]}, "structure": {"cell": {"a": 7.02, "b": 12.713, "c": 6.521, "beta": 108.83}, "sites": [["Li", "2a", 0, 0, 0], ["Li", "4g", 0, 0.3768, 0], ["Sr", "4h", 0, 0.1717, 0.5], ["U", "2d", 0, 0.5, 0.5], ["S", "4i", 0.2623, 0, 0.7418], ["S", "8j", 0.2222, 0.3542, 0.7543]], "relaxed_in": "r²SCAN", "starting_structure": "a calculated one from the Alexandria database"}, "ground_state": {"method": "r²SCAN", "program": "dft", "energy_above_hull_meV_per_atom": 16}, "notes_on_the_results": {"notes": ["By their coarse meshes of k-points, the list's energies can be several meV off.", "Spins are opposed in all of the U–U pairs at 6.52 Å and in none at 7.02 Å. The spins form alternating (001) layers, 6.2 Å apart. With its spins parallel, the net moment is 1.00 μB per formula unit, which counts the spin outside the spheres too.", "This is the lowest state found from seven collinear starts. The list's distances and energies, per U, are from rougher runs with fewer k-points, on the structure relaxed from parallel spins. With the full k-points, and relaxed only where that promised a gain, this state lies 1.5 meV per U below parallel spins. Relaxing this order promised next to no gain, so its structure is the one to which the parallel start relaxed. The list leaves out further states, from −0.3 up."]}}